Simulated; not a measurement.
{"formula": "SrCaAgAu", "space_group": "F-43m", "property": "orbital make-up of the electronic states", "method": {"name": "r²SCAN, with Löwdin's projections of the states", "program": "our DFT code", "known_error": "In our tests on 61 crystals, our DFT code and VASP agreed within 0.05 eV on a centre and 1 point on a share nine times in ten, but another choice of orbitals often changes a share by 10 to 60% of itself, and typically moves a centre by 0.1 eV, or by 0.3 for an early metal's d and 0.7 for a metal's p."}, "notes": ["Our DFT code projects the states on free atoms' orbitals, made orthogonal by Löwdin's method, and our own script averages over energy, so counts and shares are approximate.", "A shell's centre is the mean energy of the middle 80% of its filled states, over all its element's atoms, and its marks are the means around their 10% and 90% points. Its count includes its share of the bonds, so a formally empty shell has one too.", "Energies are from the Fermi level, and states are counted down to −12 eV. A shell may have gaps between its marks, so its centre is a mean and needn't be a level. Weight in a distant band can pull a mark far out, and the centre too.", "Densities of states are of both spins, and are converged to about 5%, except beside narrow peaks and in dips. Those at the Fermi level are averaged over about 0.1 eV, so beside a steep edge they take in its tail.", "The rest of the states lies in shells that aren't named, such as most elements' outer s, or in no orbital, as between the atoms. Most metals' empty p shells aren't projected on, so their neighbours' counts and shares take in part of that weight.", "The empty d shells of Sr and Ca are projected on for the shares, and not for the counts.", "The d shells of Sr and Ca are wide enough to take in part of the neighbours' states, so their weight at the Fermi level can be too high.", "These states are calculated without spin–orbit coupling, which would split Au 5d."], "structure": {"cell": {"a": 7.494}, "sites": [["Sr", "4a", 0, 0, 0], ["Ca", "4b", 0.5, 0.5, 0.5], ["Ag", "4c", 0.25, 0.25, 0.25], ["Au", "4d", 0.75, 0.75, 0.75]], "relaxed_in": "r²SCAN", "starting_structure": "a calculated one from the Alexandria database"}, "values": {"filled_shells": {"Ag 4d": {"electrons_per_atom": 9.9, "centre_eV": -5.1, "lower_mark_eV": -5.3, "upper_mark_eV": -4.6}, "Au 5d": {"electrons_per_atom": 9.9, "centre_eV": -4.57, "lower_mark_eV": -5.0, "upper_mark_eV": -4.3}}, "states_at_the_fermi_level_per_eV_per_atom": 0.69, "mean_states_per_eV_per_atom_in_ranges_from_the_fermi_level": {"−1.5 to 0 eV": 0.32, "−0.3 to 0 eV": 0.71, "0 to 0.3 eV": 0.73, "0 to 1.5 eV": 0.6}, "shares_at_the_fermi_level_percent": {"Sr 4d": 37, "Ca 3d": 24, "Au 5d": 2, "Ag 4d": 1, "the rest": 37}, "states_at_the_fermi_level_per_eV_per_atom_of_its_element": {"Sr 4d": 1.03, "Ca 3d": 0.66, "Ag 4d": 0.032, "Au 5d": 0.048}}, "ground_state": {"method": "r²SCAN", "program": "our DFT code", "energy_above_hull_meV_per_atom": 74, "magnetic_order": "none"}, "notes_on_the_results": {"notes": ["Within 1.5 eV of the Fermi level the density of states, per eV and atom and averaged over about 0.1 eV, is highest (0.75) at +0.25 eV. Within 1.5 eV of the Fermi level it is lowest (0.14) at the lower end of that range."]}, "run_times": {"this_property": ["Our DFT code, r²SCAN single point with density of states, 2 runs (4 atoms, 8×8×8 k-mesh, 15×15×15 k-mesh for the density of states): 19 s each on 4 vCPUs (AMD EPYC).", "Of these, the runs added for the analysis of the shells (methods run: r²SCAN) used 76 vCPU-seconds.", "Of these, the runs added for the analysis of the Fermi level (methods run: r²SCAN) used 76 vCPU-seconds.", "A calculation may also rest on runs that weren't added for it."]}}